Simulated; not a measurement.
{"formula": "BaPF", "space_group": "Cmcm", "property": "Bader charges", "method": {"name": "r²SCAN, with Bader's analysis of the density", "program": "our DFT code", "known_error": "In our tests on over 100 crystals, our DFT code's and VASP's mean charges of an element differed by 0.01 e in the median, and by about 0.3 e at most, in perchlorates, where our DFT code's match a calculation with all the electrons."}, "notes": ["A Bader charge is not an oxidation state: in a salt it's usually smaller, and in an alloy it also counts how the atoms share the space.", "Our own script averages the atoms' charges, and gives any maximum of the density on a bond between two like atoms of a non-metal or metalloid to those atoms.", "Electrons between the atoms, as in an electride, count as an atom's unless the density has a maximum there."], "structure": {"cell": {"a": 4.421, "b": 14.928, "c": 4.079}, "sites": [["Ba", "4c", 0, 0.146, 0.25], ["P", "4c", 0, 0.465, 0.25], ["F", "4c", 0, 0.744, 0.25]], "relaxed_in": "r²SCAN", "starting_structure": "a calculated one from the Alexandria database"}, "values": {"mean_charges_e": {"Ba": 1.56, "P": -0.7, "F": -0.85}, "mean_basin_volumes_Å3": {"Ba": 24.6, "P": 27.9, "F": 14.8}}, "ground_state": {"method": "r²SCAN", "program": "our DFT code", "energy_above_hull_meV_per_atom": 25, "magnetic_order": "none"}, "run_times": {"this_property": ["Our DFT code, r²SCAN single point with Bader charges (6 atoms, 672 k-points): 16 s on 4 vCPUs (AMD EPYC)."]}}